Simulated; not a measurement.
{"formula": "Ta2PdSe7", "space_group": "C2/m", "property": "relaxed structure and formation energy", "method": {"name": "r²SCAN+rVV10", "program": "dft", "known_error": "On layered crystals in our tests, it missed measured formation enthalpies by 0.08 eV per atom and volumes by 1.9% on average. Its competing phases and elements may have used any of our builds. Put on one zero, their energies agreed within 0.13 meV per atom in nine of ten, but about one magnetic run in fifty ended in another state."}, "notes": ["A learned potential took the relaxation's first steps, and DFT finished it. No distortion of lower symmetry was looked for, except any that an order of spins or orbitals brings, so the crystal may be unstable against one.", "The values with spin–orbit coupling rest on a further run, with no atom moved. All the others leave it out.", "The hull is built from a list of measured and predicted phases of these elements, in the same method. Most of those were relaxed by a learned potential and then loosely by DFT, which in a few left the potential's cell as it was.", "In our tests the cohesive energies of 22 transition metals missed by 0.4 eV per atom on average, and a compound carries its elements' errors in proportion.", "The states at the Fermi level are averaged over about 0.1 eV.", "A label such as Ta1 counts that element's sites, in the structure's order.", "The formation energy is relative to fcc Pd (ferromagnetic in r²SCAN+rVV10, unlike the real metal; the moments lower that metal by about 10 meV per Pd atom), bcc Ta and trigonal Se.", "Our list of phases has no other structure of this formula, so none was compared."], "structure": {"cell": {"a": 14.107, "b": 3.54, "c": 18.972, "beta": 109.07}, "sites": [["Pd", "4i", 0.1888, 0, 0.2118], ["Ta", "4i", 0.2702, 0, 0.9087], ["Ta", "4i", 0.3476, 0, 0.6003], ["Se", "4i", 0.0248, 0, 0.419], ["Se", "4i", 0.0677, 0, 0.2965], ["Se", "4i", 0.1412, 0, 0.9895], ["Se", "4i", 0.2349, 0, 0.6938], ["Se", "4i", 0.2991, 0, 0.4481], ["Se", "4i", 0.3481, 0, 0.1694], ["Se", "4i", 0.422, 0, 0.8705]], "relaxed_in": "r²SCAN+rVV10", "before_relaxation": {"source": "a guess, made by putting other elements into another crystal's structure, and relaxing or resizing it with learned potentials", "space_group": "C2/m", "cell": {"a": 15.305, "b": 3.53, "c": 19.318, "beta": 109.73}, "sites": [["Pd", "4i", 0.1992, 0, 0.2125], ["Ta", "4i", 0.2692, 0, 0.9097], ["Ta", "4i", 0.3347, 0, 0.6008], ["Se", "4i", 0.0417, 0, 0.4116], ["Se", "4i", 0.083, 0, 0.2977], ["Se", "4i", 0.1485, 0, 0.9894], ["Se", "4i", 0.2317, 0, 0.6935], ["Se", "4i", 0.3001, 0, 0.4511], ["Se", "4i", 0.3433, 0, 0.1666], ["Se", "4i", 0.4054, 0, 0.8668]]}}, "values": {"formation_energy_eV_per_atom": -0.701, "energy_above_hull_meV_per_atom": 9, "cohesive_energy_eV_per_atom": 4.71, "band_gap_eV": 0.0, "states_at_fermi_level_per_eV_per_atom": 0.1, "unenhanced_sommerfeld_coefficient_mJ_per_K2_per_mol_of_atoms": 0.23, "density_g_per_cm3": 7.57, "volume_Å3_per_atom": 22.39, "magnetic_order": "none", "formation_energy_with_spin_orbit_eV_per_atom": -0.698, "band_gap_with_spin_orbit_eV": 0.0, "states_at_fermi_level_with_spin_orbit_per_eV_per_atom": 0.1, "dimensions_of_bonding": 2, "is_polar": false, "nearest_neighbours_Å": {"Ta–Se": 2.47, "Pd–Se": 2.5, "Se–Se": 2.59}, "neighbours": {"Pd": "6 Se at 2.50 to 2.70 Å and 2 Ta at 3.09 Å [PdSe₆ octahedron, angles 77 to 103°]", "Ta1": "6 Se at 2.47 to 2.74 Å and 2 Pd at 3.09 Å [TaSe₆ octahedron, uneven bonds, angles 80 to 107°]", "Ta2": "8 Se at 2.62 to 2.74 Å", "Se1": "1 Se at 2.59 Å and 2 Ta at 2.63 Å", "Se2": "1 Se at 2.59 Å, 2 Ta at 2.62 Å and 1 Pd at 2.70 Å", "Se3": "3 Ta (2 at 2.62 and 1 at 2.74 Å)", "Se4": "2 Pd at 2.50 Å, 1 Ta at 2.74 Å and 2 Se at 3.13 Å", "Se5": "3 Ta (2 at 2.65 and 1 at 2.74 Å) and 2 Se at 3.13 Å", "Se6": "2 Ta at 2.55 Å and 1 Pd at 2.62 Å", "Se7": "1 Ta at 2.47 Å and 2 Pd at 2.53 Å"}, "shortest_distances_of_other_pairs_Å": {"Pd–Pd": 3.54, "Ta–Ta": 3.54}, "lowest_mixture_of_other_formulas": [{"formula": "TaSe3", "space_group": "P2_1/m", "share_of_atoms": 0.533, "formation_energy_eV_per_atom": -0.762, "structure_is_from": "the Materials Project"}, {"formula": "Ta2Pd3Se8", "space_group": "Pbam", "share_of_atoms": 0.433, "formation_energy_eV_per_atom": -0.7, "structure_is_from": "the Materials Project"}, {"formula": "Se", "share_of_atoms": 0.033}], "energy_above_that_mixture_meV_per_atom": 9}, "notes_on_the_results": {"notes": ["Through its 6 Se, Pd shares edges with 2 Pd and 4 Ta. Through its 6 Se, Ta1 shares edges with 2 Pd and 4 Ta. Through its 8 Se, Ta2 shares faces with 2 Ta, and edges with 2 Pd and 2 Ta.", "The strongest bonds, judged by their lengths, form layers, and the shortest contact between those is Se–Se at 3.37 Å.", "No lower state came from starting with parallel spins.", "It has no gap, as the valence and conduction bands overlap, by at least 0.21 eV.", "With spin–orbit coupling it has no gap, as the valence and conduction bands overlap by at least 0.20 eV. Without it there is none, as they overlap by at least 0.21 eV. The two overlaps come from different k-points, so a change in them needn't all be the coupling's."]}, "run_times": {"relaxation_and_ground_state": ["The learned potential PET-MAD, first guess at the structure, which DFT may not use (20 atoms): 12 s on 4 vCPUs (Intel Xeon).", "r²SCAN+rVV10 single point, 4 runs (20 atoms): from 9 s (90 k-points, light settings) to 20 s (40 k-points, spin-polarised) on 16 vCPUs, summing to 57 s.", "r²SCAN+rVV10 relaxation, 3 runs (20 atoms): from 24 s (48 k-points, 11 steps) to 98 s (108 k-points, 7 steps) on 16 vCPUs, summing to 2.6 min.", "r²SCAN+rVV10 single point with band energies, 2 runs (20 atoms, 144 k-points): 32 s (bands at 152 k-points) and 34 s (bands at 24 k-points) on 16 vCPUs.", "r²SCAN+rVV10 single point with density of states (20 atoms, 48 k-points, 384-point k-mesh for the density of states): 49 s on 16 vCPUs (Intel Xeon).", "r²SCAN+rVV10+SOC single point with density of states (20 atoms, 48 k-points, 384-point k-mesh for the density of states): 75 s on 16 vCPUs (AMD EPYC).", "r²SCAN+rVV10+SOC single point with band energies (20 atoms, 48 k-points, bands at 11 k-points): 23 s on 16 vCPUs (AMD EPYC).", "Together these used 1.9 vCPU-hours."]}}